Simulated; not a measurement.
{"formula": "Ta2V3C4", "space_group": "C2/m", "property": "orbital make-up of the electronic states", "method": {"name": "r²SCAN, with Löwdin's projections of the states", "program": "our DFT code", "known_error": "In our tests on 61 crystals, our DFT code and VASP agreed within 0.05 eV on a centre and 1 point on a share nine times in ten, but another choice of orbitals often changes a share by 10 to 60% of itself, and typically moves a centre by 0.1 eV, or by 0.3 for an early metal's d and 0.7 for a metal's p."}, "notes": ["Our DFT code projects the states on free atoms' orbitals, made orthogonal by Löwdin's method, and our own script averages over energy, so counts and shares are approximate.", "A shell's centre is the mean energy of the middle 80% of its filled states, over all its element's atoms, and its marks are the means around their 10% and 90% points. Its count includes its share of the bonds, so a formally empty shell has one too.", "Energies are from the Fermi level, and states are counted down to −17 eV. A shell may have gaps between its marks, so its centre is a mean and needn't be a level. Weight in a distant band can pull a mark far out, and the centre too.", "Densities of states are of both spins, and are converged to about 5%, except beside narrow peaks and in dips. Those at the Fermi level are averaged over about 0.1 eV, so beside a steep edge they take in its tail.", "The rest of the states lies in shells that aren't named, such as most elements' outer s, or in no orbital, as between the atoms. Most metals' empty p shells aren't projected on, so their neighbours' counts and shares take in part of that weight.", "These states are calculated without spin–orbit coupling, which would split Ta 5d."], "values": {"filled_shells": {"Ta 5d": {"electrons_per_atom": 3.9, "centre_eV": -3.98, "lower_mark_eV": null, "upper_mark_eV": -0.8}, "V 3d": {"electrons_per_atom": 3.8, "centre_eV": -3.48, "lower_mark_eV": -7.9, "upper_mark_eV": -0.6}, "C 2p": {"electrons_per_atom": 3.3, "centre_eV": -4.86, "lower_mark_eV": -6.8, "upper_mark_eV": -2.9}}, "states_at_the_fermi_level_per_eV_per_atom": 0.41, "mean_states_per_eV_per_atom_in_ranges_from_the_fermi_level": {"−1.5 to 0 eV": 0.34, "−0.3 to 0 eV": 0.34, "0 to 0.3 eV": 0.54, "0 to 1.5 eV": 0.81}, "shares_at_the_fermi_level_percent": {"V 3d": 60, "Ta 5d": 26, "C 2p": 10, "the rest": 3}, "states_at_the_fermi_level_per_eV_per_atom_of_its_element": {"Ta 5d": 0.48, "V 3d": 0.74, "C 2p": 0.091}}, "structure": {"cell": {"a": 9.868, "b": 3.013, "c": 7.311, "beta": 118.22}, "sites": [["Ta", "4i", 0.4016, 0, 0.6082], ["V", "2a", 0, 0, 0], ["V", "4i", 0.2138, 0, 0.818], ["C", "4i", 0.1984, 0, 0.2936], ["C", "4i", 0.3955, 0, 0.0953]], "relaxed_in": "r²SCAN", "starting_structure": "a calculated one from the Alexandria database"}, "ground_state": {"method": "r²SCAN", "program": "our DFT code", "energy_above_hull_meV_per_atom": 88, "magnetic_order": "none"}, "notes_on_the_results": {"notes": ["Part of Ta 5d lies far down, among the s bands, which pull its lower mark down to −9.7 eV, so that isn't given as a value.", "Within 1.5 eV of the Fermi level the density of states, per eV and atom and averaged over about 0.1 eV, is highest (1.13) at +1.00 eV. Within 1.5 eV of the Fermi level it is lowest (0.29) at −1.20 eV."]}, "run_times": {"this_property": ["Our DFT code, r²SCAN single point with density of states (9 atoms, 13×13×13 k-mesh, 24×24×24 k-mesh for the density of states): 1.8 min on 16 vCPUs (AMD EPYC)."]}}